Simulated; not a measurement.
{"formula": "DyCo2B2", "space_group": "I4/mmm", "property": "electric field gradients and quadrupole couplings", "method": {"name": "r²SCAN", "program": "our DFT code", "known_error": "In our tests on 74 crystals, 83 quadrupole couplings of various elements lay typically 10% from the measured ones, and within 25% four times in five, though small ones can be far off."}, "notes": ["The gradients are for atoms at rest. Vzz is the tensor's principal value of largest size. A coupling is the size of eQVzz/h, for the isotope's tabulated quadrupole moment Q (Stone, IAEA, INDC(NDS)-0833, 2021).", "In our tests on five metals of lanthanides with 4f in the core, each relaxed in both codes, our DFT code's and VASP's gradients at atoms other than the lanthanide and Pt differed by up to a quarter, and small ones and their asymmetries by more.", "Any hyperfine field from the 4f moments of Dy is left out.", "The remaining notes are on the crystal's structure and ground state.", "Dy is calculated as trivalent, with its 4f electrons held in the core, so their moment and levels are left out. Its PAW file is pslibrary's, regenerated with an added f projector that was set by agreement with VASP."], "caution": "Some of these results are doubtful; see the notes after them.", "values": {"sites": {"Dy": {"Vzz_1e21_V_per_m2": null}, "Co": {"Vzz_1e21_V_per_m2": 1.34, "asymmetry": 0.0, "isotope": "59Co", "quadrupole_coupling_size_MHz": 13.6, "highest_NQR_line_MHz": 2.91}, "B": {"Vzz_1e21_V_per_m2": 0.99, "asymmetry": 0.0, "Vzz_axis": "along c", "isotope": "11B", "quadrupole_coupling_size_MHz": 0.97, "highest_NQR_line_MHz": 0.485}}}, "structure": {"cell": {"a": 3.529, "c": 9.35}, "sites": [["Dy", "2a", 0, 0, 0], ["Co", "4d", 0, 0.5, 0.25], ["B", "4e", 0, 0, 0.3464]], "relaxed_in": "r²SCAN", "starting_structure": "a calculated one from the Materials Project"}, "ground_state": {"method": "r²SCAN", "program": "our DFT code", "energy_above_hull_meV_per_atom": 0, "magnetic_order_without_4f_moments": "none"}, "notes_on_the_results": {"notes": ["In 10²¹ V/m², Vzz comes out as −20.5 (asymmetry 0.00) at Dy. That isn't given as a value, since the 4f electrons are frozen as a round shell, which leaves out their own gradient.", "By Löwdin's projections, B's p orbital along the axis of Vzz holds 0.83 electrons, and the two across it 0.93 each on average. These counts move charge from anions to cations, so they compare only between sites with like neighbours, and to about 0.03 electron. In our tests an imbalance of under 0.2 electron followed the gradient poorly.", "At Co, a coarser mesh of k-points may change the gradient by up to a quarter, or by 0.04 × 10²¹ V/m² where it is small.", "The remaining notes are on the crystal's structure and ground state.", "Learned potentials relaxed some other structures of this formula and put them higher, and DFT didn't calculate them, so one may still be lower."]}, "run_times": {"this_property": ["Our DFT code, r²SCAN single point with electric field gradients, 2 runs (5 atoms): 13 s (3,200 k-points) and 27 s (6,912 k-points) on 4 vCPUs (AMD EPYC).", "Our DFT code, r²SCAN single point (5 atoms, 1,600 k-points): 11 s on 4 vCPUs (AMD EPYC).", "Together these used 3.4 vCPU-minutes."]}}